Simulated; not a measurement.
{"formula": "Sc4Mg2Hf", "space_group": "Cmmm", "property": "relaxed structure and formation energy", "method": {"name": "r²SCAN", "program": "dft", "known_error": "On alloys and other crystals with few anions or none in our tests, it missed measured formation enthalpies by 0.05 eV per atom and volumes by 1.5% on average. Its competing phases and elements may have used any of our builds. Put on one zero, their energies agreed within 0.13 meV per atom in nine of ten, but about one magnetic run in fifty ended in another state."}, "notes": ["A learned potential took the relaxation's first steps, and DFT finished it. No distortion of lower symmetry was looked for, except any that an order of spins or orbitals brings, so the crystal may be unstable against one.", "The values with spin–orbit coupling rest on a further run, with no atom moved and the spins started along c. All the others leave it out.", "The hull is built from a list of measured and predicted phases of these elements, in the same method. Most of those were relaxed by a learned potential and then loosely by DFT, which in a few left the potential's cell as it was.", "In our tests the cohesive energies of 22 transition metals missed by 0.4 eV per atom on average, and a compound carries its elements' errors in proportion.", "The states at the Fermi level are averaged over about 0.1 eV.", "A label such as Sc1 counts that element's sites, in the structure's order.", "The formation energy is relative to hcp Sc (ferromagnetic in r²SCAN, unlike the real metal; the moments lower that metal by about 40 meV per Sc atom), hcp Mg and hcp Hf.", "Our list of phases has no other structure of this formula, so none was compared.", "r²SCAN can give a metal moments that are too large, or that the real one lacks, and can choose the wrong order."], "caution": "Some of these results are doubtful; see the notes after them.", "values": {"formation_energy_eV_per_atom": 0.083, "energy_above_hull_meV_per_atom": 108, "cohesive_energy_eV_per_atom": 3.62, "band_gap_eV": 0.0, "states_at_fermi_level_per_eV_per_atom": 0.85, "unenhanced_sommerfeld_coefficient_mJ_per_K2_per_mol_of_atoms": 2.0, "density_g_per_cm3": 3.97, "volume_Å3_per_atom": 24.34, "magnetic_order": "antiferromagnetic", "kind_of_order_is_decided_in_this_method": true, "net_moment_μB_per_formula_unit": 0.0, "formation_energy_with_spin_orbit_eV_per_atom": 0.081, "band_gap_with_spin_orbit_eV": 0.0, "states_at_fermi_level_with_spin_orbit_per_eV_per_atom": 0.85, "dimensions_of_bonding": 3, "is_polar": false, "nearest_neighbours_Å": {"Mg–Mg": 3.1, "Sc–Hf": 3.18, "Sc–Sc": 3.21}, "neighbours": {"Sc1": "4 Hf at 3.18 Å and 8 Sc (2 at 3.21, 2 at 3.24 and 4 at 3.29 Å) [cuboctahedron]", "Sc2": "8 Sc (2 at 3.21, 2 at 3.24 and 4 at 3.29 Å) and 4 Mg at 3.23 Å [cuboctahedron]", "Mg": "6 Mg (2 at 3.10, 2 at 3.21 and 2 at 3.24 Å) and 4 Sc at 3.23 Å", "Hf": "8 Sc at 3.18 Å and 4 Hf (2 at 3.21 and 2 at 3.24 Å) [cuboctahedron]"}, "lowest_mixture_of_other_formulas": [{"formula": "Sc4Mg3", "space_group": "I4/mmm", "share_of_atoms": 0.667, "formation_energy_eV_per_atom": -0.036, "structure_is_from": "Alexandria"}, {"formula": "ScHf5", "space_group": "P-62m", "share_of_atoms": 0.171, "formation_energy_eV_per_atom": -0.006, "structure_is_from": "the Materials Project"}, {"formula": "Sc", "share_of_atoms": 0.162}], "energy_above_that_mixture_meV_per_atom": 108}, "structure": {"cell": {"a": 3.236, "b": 32.837, "c": 3.207}, "sites": [["Sc", "4i", 0, 0.0677, 0], ["Sc", "4j", 0, 0.3601, 0.5], ["Mg", "4i", 0, 0.2097, 0], ["Hf", "2c", 0.5, 0, 0.5]], "relaxed_in": "r²SCAN", "before_relaxation": {"source": "a calculated one from the Alexandria database", "space_group": "Cmmm", "cell": {"a": 3.213, "b": 32.901, "c": 3.178}, "sites": [["Sc", "4i", 0, 0.0677, 0], ["Sc", "4j", 0, 0.3593, 0.5], ["Mg", "4i", 0, 0.2095, 0], ["Hf", "2c", 0.5, 0, 0.5]]}}, "notes_on_the_results": {"notes": ["Against the structure on which the magnetic orders were first compared, the lowest one's relaxation strains the crystal by up to 3.4%."]}, "run_times": {"relaxation_and_ground_state": ["The learned potential PET-MAD, first guess at the structure, which DFT may not use (7 atoms): 9 s on 4 vCPUs (Intel Xeon).", "r²SCAN single point, 9 runs (7 atoms): from 10 s (216 k-points, light settings) to 53 s (216 k-points, spin-polarised, light settings) on 4 vCPUs (Intel Xeon), summing to 4.8 min.", "r²SCAN single point, 8 runs (spin-polarised): from 21 s (14 atoms, 108 k-points, light settings) to 2.4 min (14 atoms, 242 k-points) on 16 vCPUs (Intel Xeon), summing to 6.7 min.", "r²SCAN relaxation, 2 runs (7 atoms, 240 k-points, spin-polarised): 25 s (5 steps) and 79 s (7 steps) on 16 vCPUs (Intel Xeon).", "r²SCAN single point, 7 runs (14 atoms, spin-polarised, light settings): from 99 s (162 k-points) to 11 min (154 k-points) on 16 vCPUs (Intel Xeon), summing to 42 min.", "r²SCAN single point with band energies (7 atoms, 484 k-points, bands at 252 k-points, spin-polarised): 54 s on 16 vCPUs (Intel Xeon).", "r²SCAN single point with density of states (7 atoms, 108 k-points, 864-point k-mesh for the density of states, spin-polarised): 27 s on 16 vCPUs (Intel Xeon).", "r²SCAN+SOC single point with density of states (7 atoms, 108 k-points, 864-point k-mesh for the density of states): 2.1 min on 16 vCPUs (Intel Xeon).", "Together these used 15 vCPU-hours."]}}